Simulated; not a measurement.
{"formula": "NpNiAsN", "space_group": "P4/nmm", "property": "orbital make-up of the electronic states", "method": {"name": "r²SCAN, with Löwdin's projections of the states", "program": "our DFT code", "known_error": "In our tests on 61 crystals, our DFT code and VASP agreed within 0.05 eV on a centre and 1 point on a share nine times in ten, but another choice of orbitals often changes a share by 10 to 60% of itself, and typically moves a centre by 0.1 eV, or by 0.3 for an early metal's d and 0.7 for a metal's p."}, "notes": ["Our DFT code projects the states on free atoms' orbitals, made orthogonal by Löwdin's method, and our own script averages over energy, so counts and shares are approximate.", "A shell's centre is the mean energy of the middle 80% of its filled states, over all its element's atoms, and its marks are the means around their 10% and 90% points. Its count includes its share of the bonds, so a formally empty shell has one too.", "What a shell has below the lowest energy that is counted, as in the 2s bands of N, O and F, is left out, so its count can be short.", "Energies are from the Fermi level, and states are counted down to −12 eV, or −17 for As 4s. A shell may have gaps between its marks, so its centre is a mean and needn't be a level. Weight in a distant band can pull a mark far out, and the centre too.", "In reality the 5f states of Np are much changed by spin–orbit coupling and by correlation, which are left out, so their figures are only a rough guide.", "Densities of states are of both spins, and are converged to about 5%, except beside narrow peaks and in dips. Those at the Fermi level are averaged over about 0.1 eV, so beside a steep edge they take in its tail.", "The rest of the states lies in shells that aren't named, such as most elements' outer s, or in no orbital, as between the atoms. Most metals' empty p shells aren't projected on, so their neighbours' counts and shares take in part of that weight.", "The d shell of Np is wide enough to take in part of the neighbours' states, so its weight in the filled states and at the Fermi level can be too high.", "The remaining notes are on the crystal's structure and ground state.", "A partly filled 5f shell has several states in r²SCAN, and a calculation can end in one that is up to 0.1 eV per atom above the lowest, with another gap and another ranking of the magnetic orders. In our tests, r²SCAN's volumes for metals with moments on uranium, plutonium or americium ran from 6% too small to 15% too large.", "The ground state's moments on neptunium are the spins alone, without the orbital moments that spin–orbit coupling brings. The real moments on neptunium, and their order, may be quite different, and in many such metals they vanish.", "DFT can miss strong correlation in the 5f bands of neptunium, so the real states at the Fermi level may be quite different.", "r²SCAN can give a metal moments that are too large, or that the real one lacks, and can choose the wrong order."], "structure": {"origin_choice": 2, "cell": {"a": 3.948, "c": 7.96}, "sites": [["Np", "2c", 0.25, 0.25, 0.3637], ["Ni", "2a", 0.75, 0.25, 0], ["As", "2c", 0.25, 0.25, 0.847], ["N", "2b", 0.75, 0.25, 0.5]], "relaxed_in": "r²SCAN", "starting_structure": "a calculated one from the Alexandria database"}, "values": {"filled_shells": {"Np 6d": {"electrons_per_atom": 1.9, "centre_eV": -3.97, "lower_mark_eV": -6.6, "upper_mark_eV": -1.4}, "Np 5f": {"electrons_per_atom": 3.9, "centre_eV": -1.19, "lower_mark_eV": -3.4, "upper_mark_eV": -0.3}, "Ni 3d": {"electrons_per_atom": 8.9, "centre_eV": -2.25, "lower_mark_eV": -4.1, "upper_mark_eV": -0.8}, "As 4s": {"electrons_per_atom": 1.6, "centre_eV": -11.85, "lower_mark_eV": -12.7, "upper_mark_eV": -7.8}, "As 4p": {"electrons_per_atom": 3.6, "centre_eV": -4.05, "lower_mark_eV": -5.8, "upper_mark_eV": -1.2}, "N 2p": {"electrons_per_atom": 3.6, "centre_eV": -3.62, "lower_mark_eV": -5.0, "upper_mark_eV": -2.4}}, "states_at_the_fermi_level_per_eV_per_atom": 0.68, "mean_states_per_eV_per_atom_in_ranges_from_the_fermi_level": {"−1.5 to 0 eV": 0.9, "−0.3 to 0 eV": 0.8, "0 to 0.3 eV": 0.77, "0 to 1.5 eV": 0.86}, "shares_at_the_fermi_level_percent": {"Np 5f": 48, "Ni 3d": 24, "As 4p": 15, "Np 6d": 6, "N 2p": 3, "As 4s": 1, "the rest": 3}, "states_at_the_fermi_level_per_eV_per_atom_of_its_element": {"Np 6d": 0.17, "Np 5f": 1.3, "Ni 3d": 0.66, "As 4s": 0.031, "As 4p": 0.41, "N 2p": 0.072}}, "ground_state": {"method": "r²SCAN", "program": "our DFT code", "energy_above_hull_meV_per_atom": 0, "magnetic_order": "antiferromagnetic"}, "notes_on_the_results": {"notes": ["Within 1.5 eV of the Fermi level the density of states, per eV and atom and averaged over about 0.1 eV, is highest (1.36) at +1.05 eV. Within 1.5 eV of the Fermi level it is lowest (0.34) at +0.55 eV."]}, "run_times": {"this_property": ["Our DFT code, r²SCAN single point with density of states (16 atoms, 243 k-points, 1,445-point k-mesh for the density of states, spin-polarised): 47 s on 16 vCPUs (Intel Xeon)."]}}